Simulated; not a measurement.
{"formula": "AcMnAsO6", "space_group": "P312", "property": "orbital make-up of the electronic states", "method": {"name": "r²SCAN+U (U = 1.7 eV on Mn), with Löwdin's projections of the states", "program": "our DFT code", "known_error": "In our tests on eleven compounds of Cr to Ni, VASP's U, which acts on other orbitals than our DFT code's, gave the d states 1 to 9 points more of the valence edge, in one made the lowest empty state another band's, and moved the d states' centre up by up to 0.4 eV and the anion's p down by up to 0.6 in the five where those were compared, while another choice of orbitals often changes a share by 10 to 60% of itself."}, "notes": ["Our DFT code projects the states on free atoms' orbitals, made orthogonal by Löwdin's method, and our own script averages over energy, so counts and shares are approximate.", "A shell's centre is the mean energy of the middle 80% of its filled states, over all its element's atoms, and its marks are the means around their 10% and 90% points. Its count includes its share of the bonds, so a formally empty shell has one too.", "What a shell has below the lowest energy that is counted, as in the 2s bands of N, O and F, is left out, so its count can be short.", "Energies are from the valence-band top, and states are counted down to −12 eV, or −17 for As 4s. A shell may have gaps between its marks, so its centre is a mean and needn't be a level. Weight in a distant band can pull a mark far out, and the centre too.", "The U lowers the filled states of the shell that it acts on and raises the empty ones, so these figures depend on its size.", "The shares of the highest filled and the lowest empty state are means over any states that are degenerate with them. Those within 0.3 eV can differ, since a flatter band nearby can outweigh that state.", "The rest of the states lies in shells that aren't named, such as most elements' outer s, or in no orbital, as between the atoms. Most metals' empty p shells aren't projected on, so their neighbours' counts and shares take in part of that weight.", "The d shell of Ac is wide enough to take in part of the neighbours' states, so its weight in the filled states can be too high.", "The f shell of Ac is empty in the free atom, so its count is mixed in from other states, and its weight in the filled states depends much on the projection.", "The values leave out spin–orbit coupling.", "The remaining notes are on the crystal's structure and ground state.", "In our tests on oxides, the gap in r²SCAN with a U missed measured ones by 0.5 eV on average, and was about as often too wide as too narrow.", "r²SCAN+U can choose the wrong magnetic order, or give one to a crystal that really has none."], "values": {"filled_shells": {"Mn 3d": {"electrons_per_atom": 4.8, "centre_eV": -3.36, "lower_mark_eV": -5.5, "upper_mark_eV": -0.7}, "Ac 6d": {"electrons_per_atom": 0.9, "centre_eV": -2.78, "lower_mark_eV": -5.6, "upper_mark_eV": -0.8}, "Ac 5f": {"electrons_per_atom": 0.4, "centre_eV": -2.1, "lower_mark_eV": -5.2, "upper_mark_eV": -0.5}, "As 4s": {"electrons_per_atom": 0.7, "centre_eV": -8.62, "lower_mark_eV": -10.1, "upper_mark_eV": -7.2}, "As 4p": {"electrons_per_atom": 1.1, "centre_eV": -5.04, "lower_mark_eV": -5.7, "upper_mark_eV": -2.8}, "O 2p": {"electrons_per_atom": 4.9, "centre_eV": -2.3, "lower_mark_eV": -5.5, "upper_mark_eV": -0.5}}, "shares_within_0.3_eV_of_the_valence_band_top_percent": {"O 2p": 81, "Mn 3d": 14, "Ac 5f": 1, "Ac 6d": 1, "the rest": 3}, "shares_within_0.3_eV_of_the_conduction_band_bottom_percent": {"Mn 3d": 51, "O 2p": 38, "Ac 6d": 3, "As 4p": 1, "Ac 5f": 1, "the rest": 6}, "shares_of_the_highest_filled_state_percent": {"O 2p": 82, "Mn 3d": 15, "Ac 5f": 1, "the rest": 2}, "shares_of_the_lowest_empty_state_percent": {"Mn 3d": 52, "O 2p": 36, "Ac 6d": 3, "As 4p": 1, "Ac 5f": 1, "the rest": 7}}, "structure": {"cell": {"a": 4.971, "c": 5.39}, "sites": [["Mn", "1a", 0, 0, 0], ["Ac", "1d", "1/3", "2/3", 0.5], ["As", "1e", "2/3", "1/3", 0], ["O", "6l", 0.343, 0.0553, 0.8057]], "relaxed_in": "r²SCAN+U (U = 1.7 eV on Mn)", "starting_structure": "a calculated one from the Alexandria database"}, "ground_state": {"method": "r²SCAN+U", "program": "our DFT code", "energy_above_hull_meV_per_atom": 41, "magnetic_order": "antiferromagnetic"}, "run_times": {"this_property": ["Our DFT code, r²SCAN+U single point with density of states (18 atoms, 75 k-points, 847-point k-mesh for the density of states, spin-polarised): 4.5 min on 16 vCPUs (Intel Xeon)."]}}